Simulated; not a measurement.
{"material": "ZnO with Be on 25% of the cation sites, as a (0001) film at -1% biaxial strain", "wanted": "its permittivity, stiffness and piezoelectric constants", "series": ["ZnO with n Be on cation sites, in a cell of 48 formula units, as a film at -1% strain: the number n changes", "ZnO with 12 Be on cation sites, in a cell of 48 formula units, as a film: the strain changes", "ZnO with 12 X on cation sites, in a cell of 48 formula units, as a film at -1% strain: the element X changes"], "method": "Plane-wave PAW DFT in our DFT code, at 0 K, in a neutral periodic cell of 48 formula units, Zn36Be12O48, with a smooth cutoff centred at 570 eV (510 in HSE06). Structures were searched with the learned potential PET-MAD, and relaxed on the forces of r²SCAN+rVV10. The cations are in one fixed quasi-random arrangement. The film is a bulk cell with no surfaces, whose plane is held at this strain from the same composition's stress-free wurtzite phase (positive is tensile). Its height is free. Values in r²SCAN, PBEsol and LDA are each relaxed again in that functional, on its own lattice. Gaps are between the last filled and the first empty level on four k-points that include Γ, after a search for lower electronic states, and HSE06's are on the r²SCAN+rVV10 structures. Optical permittivities and Born charges are by perturbation theory, on k-points that our DFT code refines. The ions' harmonic response, the stiffness and the Berry phases are by finite differences on a shifted 2×2×2 k-mesh.", "definitions": "Permittivities are relative and at fixed strain, stiffnesses are at fixed field, and piezoelectric constants are the proper ones. All are those of one domain, with no part from moving walls, hopping defects or a change of phase. Axis 3 is c, from a cation to the anion that it bonds along c, and the tensors are averaged about it. d33f = e33/C33 and e31f = e31 − e33·C13/C33 are a clamped film's, kt² = e33²/(e33² + ε₀·ε33·C33), and the sound speed is the longitudinal one at open circuit. Stiffnesses are the slopes of the stress in the strained state, and C13 is that of σ3. The effective polar frequency is that at which one vibration with all the Born charges' strength would give the ions' part of the permittivity. The shifts are means along axis 3, for a field or a strain along it, and linearity is tested only there. Coordinations are Hoppe's effective ones.", "known_errors": ["Mean errors of r²SCAN+rVV10 against measurements at room temperature, with marks that were set beforehand: undoped wurtzites' stiffness, 5% on 15 values (mark 10%); undoped wurtzites' piezoelectric constants, 17% on 6 values (mark 20%); undoped wurtzites' static permittivity, 8% on 5 values (mark 15%); d33 in wurtzite alloys other than AlScN, 57% on 4 values (mark 30%), which misses; their gain in d33, 37% on 6 changes with doping (mark 50%); wurtzites' optical permittivity, 12% on 11 values (mark 10%) and 37% on 5 changes with doping (mark 50%), which misses.", "For ZnO and its alloys alone, the sizes were off by these amounts: static permittivity +12 to +18% (2 values); constants e +9 to +43% (3 values); constants d +71 to +122% (2 values); stiffness −19 to +14% (5 values); optical permittivity +13 to +20% (7 values).", "Most alloys' measured values are films' or resonators', and laboratories differ by up to about half, so that error may not all be the method's. Strained films, GaN's piezoelectric constants and hosts other than AlN, GaN and ZnO weren't checked against measurements.", "Against denser k-meshes, in three alloys, the semilocal permittivities, stiffnesses and e33 moved by 0.2% at most, and the shears' e by under 2%.", "In 8 polar cells VASP, along our DFT code's patterns of shifts, differed on average by 12.6% in the ions' part of ε33, 1.2% in e33 and 0.3% in C33.", "In 12 nitride alloys, the standard deviation between two or three quasi-random arrangements was 0 to 8% in e33, 1 to 12% in d33f and 0 to 5% in ε33."], "phases": {"wurtzite": {"static_permittivity_33": {"r²SCAN+rVV10": 9.64, "r²SCAN": 10.25, "PBEsol": 10.3, "LDA": 9.52}, "static_permittivity_11": {"r²SCAN+rVV10": 8.32, "r²SCAN": 8.41, "PBEsol": 9.0, "LDA": 8.49}, "optical_permittivity_33": {"r²SCAN+rVV10": 3.97, "r²SCAN": 3.94, "PBEsol": 4.43, "LDA": 4.32}, "optical_permittivity_11": {"r²SCAN+rVV10": 3.86, "r²SCAN": 3.83, "PBEsol": 4.29, "LDA": 4.19}, "e33_C_per_m2": {"r²SCAN+rVV10": 0.9, "r²SCAN": 0.65, "PBEsol": 0.87, "LDA": 1.0}, "e31_C_per_m2": {"r²SCAN+rVV10": -0.69, "r²SCAN": -0.69, "PBEsol": -0.67, "LDA": -0.7}, "e15_C_per_m2": {"r²SCAN+rVV10": -0.5, "r²SCAN": -0.47, "PBEsol": -0.47, "LDA": -0.51}, "d33f_pm_per_V": {"r²SCAN+rVV10": 3.39, "r²SCAN": 2.55, "PBEsol": 3.36, "LDA": 3.49}, "e31f_C_per_m2": {"r²SCAN+rVV10": -1.1, "r²SCAN": -0.98, "PBEsol": -1.05, "LDA": -1.14}, "thickness_coupling_kt2_percent": {"r²SCAN+rVV10": 3.5, "r²SCAN": 1.8, "PBEsol": 3.1, "LDA": 4.0}, "C33_GPa": {"r²SCAN+rVV10": 266, "r²SCAN": 254, "PBEsol": 259, "LDA": 285}, "C11_GPa": {"r²SCAN+rVV10": 251, "r²SCAN": 249, "PBEsol": 240, "LDA": 259}, "C12_GPa": {"r²SCAN+rVV10": 140, "r²SCAN": 136, "PBEsol": 132, "LDA": 146}, "C13_GPa": {"r²SCAN+rVV10": 120, "r²SCAN": 114, "PBEsol": 113, "LDA": 126}, "C44_GPa": {"r²SCAN+rVV10": 49, "r²SCAN": 50, "PBEsol": 48, "LDA": 50}, "sound_speed_along_c_km_per_s": {"r²SCAN+rVV10": 7.08, "r²SCAN": 6.89, "PBEsol": 6.99, "LDA": 7.24}, "gap_eV": {"r²SCAN+rVV10": 2.09, "r²SCAN": 2.12, "PBEsol": 1.55, "LDA": 1.68, "HSE06": 3.42}, "lattice_constants_A": {"r²SCAN+rVV10": [3.058, 5.022], "r²SCAN": [3.067, 5.034], "PBEsol": [3.061, 5.036], "LDA": [3.024, 4.981]}, "what_explains_them_in_r²SCAN+rVV10": {"c_over_a": 1.642, "mean_u": 0.3759, "least_and_most_buckling_of_a_column_A": [0.53, 0.84], "volume_per_cation_site_A3": 20.33, "density_g_per_cm3": 5.496, "by_element": {"Zn": {"coordination": 4.0, "bond_A": 1.951, "bader_charge_e": 1.28, "born_charge_11_33_e": [2.02, 2.11], "shift_against_O_pm_per_MV_per_cm": 0.31, "shift_against_O_pm_per_percent_of_strain": 1.3}, "Be": {"coordination": 3.9, "bond_A": 1.678, "bader_charge_e": 1.76, "born_charge_11_33_e": [1.93, 1.96], "shift_against_O_pm_per_MV_per_cm": 0.28, "shift_against_O_pm_per_percent_of_strain": -0.16}, "O": {"coordination": 3.4, "bond_A": 1.836, "bader_charge_e": -1.4, "born_charge_11_33_e": [-2.0, -2.07]}}, "mean_stress_in_the_plane_GPa": -2.8, "effective_polar_frequency_11_33_per_cm": [467, 427], "ions'_part_of_the_permittivity_33": {"linear": 5.67, "between fields of ±1 MV/cm": 5.68}, "with_the_ions_clamped": {"e33_C_per_m2": -0.67, "C33_GPa": 367}, "ions'_part_of_e33_C_per_m2": {"linear": 1.58, "between strains of ±0.5%": 1.56}}}}, "changes": {"from": "ZnO with Be on 25% of the cation sites, as a (0001) film at 0% biaxial strain", "the wurtzite phase's static permittivity along c": {"r²SCAN+rVV10": -0.06, "r²SCAN": 0.25, "PBEsol": -0.11, "LDA": -0.16, "methods_agree_on_the_sign": "no"}, "the wurtzite phase's e33, in C/m²": {"r²SCAN+rVV10": -0.23, "r²SCAN": -0.36, "PBEsol": -0.19, "LDA": -0.16, "methods_agree_on_the_sign": "yes"}, "the wurtzite phase's d33 with its plane clamped, in pm/V": {"r²SCAN+rVV10": -1.08, "r²SCAN": -1.52, "PBEsol": -0.97, "LDA": -0.82, "methods_agree_on_the_sign": "yes"}, "the wurtzite phase's thickness coupling kt², in %": {"r²SCAN+rVV10": -2.0, "r²SCAN": -2.6, "PBEsol": -1.6, "LDA": -1.5, "methods_agree_on_the_sign": "yes"}, "the wurtzite phase's C33, in GPa": {"r²SCAN+rVV10": 14, "r²SCAN": 6, "PBEsol": 14, "LDA": 17, "methods_agree_on_the_sign": "yes"}}, "r²SCAN+rVV10_structure_of_the_wurtzite_phase": {"cell_A": [[9.173, 0.0, 0.0], [0.0, 10.592, 0.0], [0.0, 0.0, 10.043]], "fractional_positions": {"Zn": "0.0083 0.9860 0.9989; 0.1822 0.2437 0.9931; 0.9948 0.1726 0.2473; 0.1695 0.4251 0.2578; 0.0093 0.9963 0.5020; 0.1791 0.2483 0.5083; 0.0043 0.1624 0.7510; 0.1815 0.4202 0.7417; 0.0022 0.5068 0.0084; 0.0063 0.6751 0.2382; 0.1824 0.9114 0.2485; 0.0025 0.5058 0.4931; 0.1850 0.7482 0.5003; 0.0108 0.6702 0.7619; 0.1903 0.9133 0.7544; 0.3394 0.1639 0.2445; 0.4985 0.4218 0.2483; 0.4866 0.2525 0.5115; 0.3406 0.5035 0.9907; 0.4901 0.7542 0.0084; 0.4972 0.9089 0.2471; 0.4890 0.7465 0.4959; 0.4903 0.9177 0.7565; 0.8269 0.2479 0.0047; 0.6558 0.1771 0.2340; 0.6547 0.0064 0.4985; 0.8291 0.2552 0.4938; 0.6517 0.1724 0.7606; 0.8276 0.4172 0.7501; 0.6532 0.4887 0.0106; 0.8245 0.7527 0.0051; 0.8222 0.9160 0.2467; 0.6570 0.4985 0.4961; 0.8285 0.7495 0.4998; 0.6507 0.6534 0.7501; 0.8253 0.9146 0.7592", "Be": "0.1865 0.7526 0.9988; 0.3464 0.0003 0.9965; 0.4933 0.2410 0.9859; 0.3360 0.0043 0.5008; 0.3377 0.1661 0.7515; 0.4894 0.4123 0.7483; 0.3416 0.6588 0.2461; 0.3370 0.5038 0.4952; 0.3364 0.6632 0.7480; 0.6534 0.0061 0.0040; 0.8307 0.4274 0.2533; 0.6642 0.6598 0.2546", "O": "0.0033 0.9946 0.1936; 0.1695 0.2559 0.1873; 0.0047 0.1702 0.4419; 0.1902 0.4258 0.4557; 0.0069 0.9855 0.6971; 0.1895 0.2387 0.7039; 0.9996 0.1612 0.9448; 0.1658 0.4176 0.9356; 0.9818 0.4950 0.2018; 0.1995 0.7394 0.1719; 0.0070 0.6792 0.4323; 0.1944 0.9247 0.4452; 0.0001 0.5007 0.6870; 0.1930 0.7368 0.6926; 0.0236 0.6912 0.9581; 0.1989 0.9073 0.9514; 0.3392 0.0012 0.1581; 0.4892 0.2620 0.1500; 0.3357 0.1447 0.4361; 0.4737 0.4225 0.4412; 0.3388 0.0243 0.6718; 0.4734 0.2609 0.7031; 0.3516 0.1493 0.9240; 0.4956 0.3923 0.9180; 0.3337 0.5193 0.1838; 0.5014 0.7261 0.2044; 0.3336 0.6426 0.4162; 0.4763 0.9235 0.4424; 0.3544 0.5126 0.6834; 0.4772 0.7435 0.6927; 0.3206 0.6753 0.9186; 0.5015 0.9322 0.9521; 0.6586 0.0044 0.1681; 0.8281 0.2791 0.1982; 0.6541 0.1761 0.4278; 0.8315 0.4242 0.4185; 0.6601 0.0029 0.6894; 0.8294 0.2441 0.6876; 0.6450 0.1585 0.9550; 0.8324 0.4207 0.9406; 0.6816 0.5091 0.2052; 0.8072 0.7385 0.1986; 0.6613 0.6677 0.4198; 0.8292 0.9229 0.4395; 0.6390 0.4784 0.6903; 0.8277 0.7404 0.6945; 0.6569 0.6607 0.9416; 0.8052 0.9311 0.9526"}}, "run_times": ["one phase's search with PET-MAD, and its r²SCAN+rVV10 relaxations in our DFT code, 2 runs (96 atoms): 110 to 216 s each on 8 vCPUs (AMD EPYC, Intel Xeon).", "one phase's r²SCAN+rVV10 relaxations in our DFT code as a clamped film, with starts and steps from PET-MAD (96 atoms): 63 s on 8 vCPUs (AMD EPYC).", "r²SCAN+rVV10 relaxations and responses to fields and strains, for 1 phase, in our DFT code (96 atoms): 2,330 s on 16 vCPUs (AMD EPYC).", "the phases relaxed again in r²SCAN, in our DFT code, with steps from PET-MAD (96 atoms): 115 s on 8 vCPUs (Intel Xeon).", "r²SCAN relaxations and responses to fields and strains, for 1 phase, in our DFT code (96 atoms): 2,810 s on 16 vCPUs (AMD EPYC).", "the phases relaxed again in PBEsol, in our DFT code, with steps from PET-MAD (96 atoms): 69 s on 8 vCPUs (AMD EPYC).", "PBEsol relaxations and responses to fields and strains, for 1 phase, in our DFT code (96 atoms): 2,008 s on 16 vCPUs (AMD EPYC).", "the phases relaxed again in LDA, in our DFT code, with steps from PET-MAD (96 atoms): 49 s on 8 vCPUs (AMD EPYC).", "LDA relaxations and responses to fields and strains, for 1 phase, in our DFT code (96 atoms): 2,291 s on 16 vCPUs (Intel Xeon).", "HSE06 single points in our DFT code, with a search for lower electronic states (96 atoms): 12 s on one H100."]}